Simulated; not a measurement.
{"formula": "BaAu2SnTe4", "space_group": "I222", "property": "piezoelectric response", "method": {"name": "r²SCAN+rVV10, from the Berry phases and stresses of strained cells, the Born charges and the vibrations at Γ, at 0 K, with the response to a field in r²SCAN", "program": "dft", "known_error": "In our tests of r²SCAN on three crystals like wurtzite, d₃₃ was 2 to 20% from the measured one, and a soft crystal's coefficients, or those whose electrons' and atoms' parts largely cancel, can be much further off."}, "notes": ["The coefficients are the independent ones of one domain, in Voigt's notation, with x along a and y in the plane of a and b. e is for a held strain, and d for a free crystal. Both change sign in the inverted crystal.", "The values leave out spin–orbit coupling.", "The remaining notes are on the crystal's structure and ground state.", "The ground state's two gaps alone don't show whether spin–orbit coupling has inverted the bands.", "Without spin–orbit coupling, a narrow gap in r²SCAN+rVV10 of a compound of Sb, Te, Hg or Tl can be too wide as well as too narrow."], "caution": "Some of these results are doubtful; see the notes after them.", "values": {"largest_longitudinal_e_C_per_m2": null, "largest_longitudinal_d_pC_per_N": null, "largest_shear_d_pC_per_N": null, "size_of_hydrostatic_d_pC_per_N": null, "largest_longitudinal_g_mV_m_per_N": null, "largest_thickness_coupling_k2_percent": null, "largest_shear_thickness_coupling_k2_percent": null, "largest_clamped_film_e31f_C_per_m2": null, "largest_harvesting_figure_GPa": null, "e_C_per_m2": null, "d_pC_per_N": null}, "structure": {"cell": {"a": 7.363, "b": 8.464, "c": 8.786}, "sites": [["Ba", "2a", 0, 0, 0], ["Au", "4j", 0, 0.5, 0.167], ["Sn", "2c", 0, 0, 0.5], ["Te", "8k", 0.2199, 0.1892, 0.3184]], "relaxed_in": "r²SCAN+rVV10", "starting_structure": "a calculated one from the Alexandria database"}, "ground_state": {"method": "r²SCAN+rVV10", "program": "dft", "energy_above_hull_meV_per_atom": 37, "magnetic_order": "none"}, "notes_on_the_results": {"notes": ["The numbers that follow are only as calculated, and are too unsure to count as results. In r²SCAN+rVV10 the gap is only 0.09 eV, under our limit of 0.1 eV, below which the response to a field may not be converged. A small error in the forces would change the coefficients e by more than a quarter, mostly through the vibration at 17 cm⁻¹. That vibration's kinetic energy is 34% Au, 32% Te and 30% Ba.", "Piezoelectric stress coefficients, with x along a and y in the plane of a and b: e₁₄ = −0.08, e₂₅ = −0.08 and e₃₆ = 0.00 C/m². Strain coefficients, for a free crystal, as calculated but too unsure to count: d₁₄ = −9.2, d₂₅ = −6.6 and d₃₆ = 0.2 pC/N.", "Elastic constants, with the atoms free and no field: C₁₁ = 61.8, C₁₂ = 27.0, C₁₃ = 16.2, C₂₂ = 30.6, C₂₃ = 19.4, C₃₃ = 32.4, C₄₄ = 8.2, C₅₅ = 12.3 and C₆₆ = 16.6 GPa.", "The longitudinal e is largest in size along (x, y, z) = (0.58, 0.58, 0.58), at −0.06 C/m². Of that, +0.13 comes from the electrons with the atoms held, and −0.19 from the atoms' shifts.", "A plate's most nearly longitudinal thickness vibration has a coupling k² of up to 0.1%, with the plate's normal along (x, y, z) = (0.46, 0.57, 0.69). Along it, the static permittivity with the cell held is 14.4, and the stiffness against stretching is 40 GPa. A shear thickness vibration's k² is up to 0.4%, with the normal along (x, y, z) = (0.68, 0.73, 0.00). Its motion is along (x, y, z) = (0.00, 0.00, 1.00), with an e of 0.08 C/m² in size and a stiffness at zero field of 10.1 GPa. The static permittivity along that normal is 17.3.", "In a film that its substrate holds in the plane, the transverse coefficient e₃₁,f, which is the charge on its faces for a stretch in the plane, is up to 0.09 C/m² in size, with the film's normal along (x, y, z) = (0.69, 0.45, 0.57). With that normal, e₃₁,f is +0.09 C/m² for a stretch along (x, y, z) = (−0.26, −0.58, 0.77), against +0.01 for one across that. Of the +0.09, −0.23 comes from the electrons with the atoms held, and +0.32 from the atoms' shifts. The harvesting figure e₃₁,f²/ε is up to 0.06 GPa, with the normal along (x, y, z) = (0.63, 0.46, 0.63), where the film's relative permittivity is 14.6.", "The strain coefficients d are too unsure to count one by one, since together they would change by more than a quarter with C₁₁, C₂₂, … C₆₆ each 1 GPa stiffer and the vibrations stiffer by their likely error. Most of that change comes from the vibrations, the lowest of which is at 17 cm⁻¹. So stiffened, the largest longitudinal d would be 1.4 pC/N, a plate's largest voltage coefficient g would be 11.0 mV m/N and the largest shear coefficient would be 4.8 pC/N. The crystal isn't polar, so an equal pressure on all sides gives no polarisation.", "No total e here reaches 0.1 C/m², and two programs' values can differ by 0.02 C/m², so e and the figures that follow from it are rough.", "Those oversensitive figures came out as follows: the largest longitudinal d 3.0 pC/N, a plate's largest g 22.8 mV m/N and the largest shear coefficient 9.2 pC/N."]}, "run_times": {"this_property": ["r²SCAN+rVV10 finite-difference Γ-point phonons with their ground state, 2 runs (8 atoms): 1.7 min (144 k-points) and 5.3 min (576 k-points) on 16 vCPUs (AMD EPYC).", "r²SCAN DFPT permittivity and Born charges with their ground state (8 atoms, 144 k-points, further k-points of its own for the field's response): 1.9 min on 16 vCPUs (AMD EPYC).", "r²SCAN+rVV10 single point with Berry-phase polarisation, 7 runs (8 atoms, 7×7×7 k-mesh): 13 to 23 s each on 16 vCPUs (AMD EPYC), summing to 2.3 min.", "Together these used 3.0 vCPU-hours."]}}